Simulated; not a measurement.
{"formula": "EuTiO3", "space_group": "Pm-3m", "property": "the band gap in LAK, TASK, mTASK or HLE17, semilocal stand-ins for a hybrid", "method": {"name": "a meta-GGA made for gaps, starting from the crystal as relaxed in r²SCAN", "program": "VASP 6.6.1", "settings": {"functional": "mTASK"}, "in_general": "Each meta-GGA is self-consistent on the ground state's structure and magnetic order, without spin–orbit coupling. In our tests against measured gaps, mean errors for s–p semiconductors and wide-gap insulators were: TASK +0.1 and −0.5 eV, mTASK +0.4 and +0.5, LAK −0.2 and −2.4, HLE17 −0.3 and −1.7, and r²SCAN −0.6 and −2.5. All were low for oxides with empty d shells, and TASK averaged −0.7 in oxides and fluorides. VASP gives the levels, and our own scripts find the band edges. Any check in GPAW calls Libxc through a wrapper of our own for LAK and HLE17, and makes some of its PAW files afresh.", "caveats": ["The ground state's runs didn't search the filling of the open d or f shell, so a state of lower energy, perhaps with a gap, may have been missed."]}, "values": {"band_gap_in_mTASK_in_eV": null, "excess_of_the_least_direct_gap_over_the_band_gap_in_mTASK_in_eV": null}, "structure": {"cell": {"a": 3.899}, "sites": [["Eu", "1a", 0, 0, 0], ["Ti", "1b", 0.5, 0.5, 0.5], ["O", "3c", 0, 0.5, 0.5]], "relaxed_in": "r²SCAN", "starting_structure": "a measured one from the Crystallography Open Database"}, "notes_on_the_results": {"notes": ["Band gap in mTASK, by VASP, on the structure and in the magnetic order that r²SCAN gave: not settled, since the electrons did not reach self-consistency. VASP's last run ended with a residual of 10.2 in the density, where under 0.02 is needed."]}, "run_times": {"this_calculation": ["VASP, mTASK ground state and band-edge search, including its r²SCAN start, with its SCF unconverged, 2 runs (10 atoms, 6×6×6 k-mesh, spin-polarised): 17 to 39 min each on 16 vCPUs."]}}